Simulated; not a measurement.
{"material": "amorphous Si₂N₂O", "defect": "Te in place of Si", "method": "These results are calculated by density functional theory, in the hybrid HSE06 unless a key names another functional. The film is modelled by 6 periodic cells, with no surface, which were chosen from 32 for a low energy, a wide gap and few dangling bonds. First the learned potential PET-MAD-S 1.6 quenched 1 from the melt at about 60 K/ps, with springs to keep hot anions from pairing; learned NEP potentials quenched 5 from the melt at about 4 K/ps and a chosen density, with springs against gas molecules, and the learned PET-MAD-S 1.6 annealed those. r²SCAN then aged each by keeping whichever of over 100 local disturbances lowered it, and r²SCAN+rVV10 relaxed it to zero stress. Plain r²SCAN then relaxed its atoms once more. Each site is a random Si atom of a cell. The film only relaxes about the defect, and isn't melted or annealed with it, so an impurity that was there during growth may be bonded otherwise. Our plane-wave PAW DFT code relaxed each charge at fixed volume and spin, first in r²SCAN (500 eV) from distorted starts and from the neighbouring charges' structures, and then in HSE06 (450 eV) from the best of those, at the k-point (¼, ¼, ¼), with Γ too for the band edges. Spin–orbit coupling and zero-point motion are left out. Charged cells have Kumagai and Oba's correction, and vertical levels that of Gake et al., both in our own code, with the film's dielectric constants from perturbation theory in r²SCAN, at Γ in one to three of its cells.", "known_error": "In our tests, mostly on vacancies, H and main-group guests in oxides and nitrides, a site's thermodynamic level in HSE06 moved by 0.05 eV in VASP at the same structures (root mean square), by 0.2 in a cell four times as large, and by 0.2 with 60% more starts, which moved a mean of six sites by 0.1. Most hardly moved, and a few by 1 eV or more. Those starts moved HSE06's vertical levels by 0.4 eV, and formation energies in both HSE06 and r²SCAN by 0.2, apart from two sites in Si₃N₄. Where we compared them, HSE06's gaps of such cells lay from about 1.5 eV under measured ones (SiO₂ and AlN) to about 1 over (Nb₂O₅), so whether a level near an edge is in a real film's gap isn't settled.", "check_against_measurements": "We found no measured level of an identified defect in an amorphous nitride. In HSE06, eleven vertical levels in amorphous oxides were 0.9 eV from measured absorption, photoemission and detrapping energies (root mean square), which misses our bar of 0.6, though an absorption also has the attraction that these leave out. The error in a change was 1.2 eV, against 2.1 for predicting none. HSE06's thermodynamic levels in two silicate glasses failed against redox potentials in melts: under 80% of pairs were in order, and changes were worse than predicting none. A melt compensates each charge and these cells don't, and the errors follow the defect's charge, by about 1 eV for each unit.", "definitions": "A level is the Fermi level at which two relaxed charges are equal in energy, whatever barrier lies between them. A vertical level keeps the atoms of its first charge, and has no attraction between electron and hole. Each method's edges are its own highest filled and lowest empty levels of the same cell with nothing added. They can be tail states, and they and the film's own traps can lie on the miscoordinated atoms that a fast quench leaves. U is the level at which a charge gains an electron less that at which it loses one. It is given only at sites where every carrier is on or beside the defect, and the spin on the Te changes in both steps with no bond between anions made or broken, so its mean needn't be the difference of the mean levels. A carrier counts as spread if under about half of it lies in a sphere of 15 atoms' volume. So small a cell can't hold a shallow, hydrogen-like state. A state with no unpaired electron is spin-restricted. Each method has its own state of each charge, which is the lowest that it found, except that one with a spread carrier has to be 0.7 eV lower to count, and one with a carrier trapped elsewhere 0.5 eV. Charges that weren't tried can be lower, as the film itself can trap further carriers. A bond is any contact within 0.45 Å of the covalent radii's sum that no third atom bridges at over 80°. Formation energies have the Fermi level at the method's own valence edge, and exchange atoms with trigonal Te and Si. They leave out what the glass itself gained, where undoing the defect shows a gain. If the Te held all the change, its formal valence would be the charge plus 4. An atom's spin or share is that in its Voronoi cell.", "charges_tried": ["+2", "+1", "0", "−1"], "site": "3 of 6", "place_angstrom": [5.33, 7.04, 9.05], "bonds_of_the_Si_that_was_there_in_r2scan": "O at 1.61, O at 1.65, O at 1.67, N at 1.70 Å", "the_host_cells_atoms_by_number_of_bonds_in_r2scan": {"N": {"2": 1, "3": 42, "4": 1}, "O": {"2": 22}, "Si": {"4": 44}}, "structure_before_relaxing_made_from_the_r2scan_host": {"lattice_angstrom": [[10.882, 0.043, 0.028], [0.043, 10.531, -0.112], [0.028, -0.112, 10.928]], "positions_angstrom": {"N1": [3.54, 1.75, 7.59], "N2": [4.37, 1.35, 4.31], "N3": [6.91, 5.54, 5.62], "N4": [8.77, 7.48, 9.7], "N5": [7.25, 0.51, 3.97], "N6": [9.35, 7.92, 1.51], "N7": [2.83, 6.59, 3.69], "N8": [6.58, 8.0, 3.61], "N9": [4.87, 3.47, 5.88], "N10": [1.33, 0.74, 10.61], "N11": [2.66, 8.43, 6.0], "N12": [3.5, 10.51, 1.54], "N13": [9.22, 5.3, 0.28], "N14": [0.47, 10.29, 5.78], "N15": [8.69, 10.05, 10.65], "N16": [6.85, 6.48, 1.31], "N17": [10.92, 7.11, 3.71], "N18": [3.89, 5.09, 1.37], "N19": [2.04, 6.16, 10.32], "N20": [1.95, 9.88, 8.11], "N21": [6.34, 1.31, 6.62], "N22": [5.47, 5.63, 9.98], "N23": [1.88, 7.98, 1.6], "N24": [10.77, 5.55, 8.6], "N25": [2.93, 4.0, 3.85], "N26": [4.69, 7.68, 1.34], "N27": [8.09, 1.67, 8.77], "N28": [4.8, 7.43, 5.56], "N29": [6.72, 2.89, 4.08], "N30": [7.58, 9.65, 8.17], "N31": [2.05, 2.85, 5.73], "N32": [10.25, -0.04, 8.55], "N33": [5.35, 5.42, 3.75], "N34": [8.02, 5.11, 8.52], "N35": [9.54, 5.86, 6.01], "N36": [0.86, 2.49, 1.92], "N37": [0.3, 8.65, 10.29], "N38": [3.69, 9.12, 3.49], "N39": [1.55, 3.73, 10.6], "N40": [7.3, 3.44, 10.73], "N41": [10.88, 4.27, 4.09], "N42": [4.73, 9.72, 7.41], "N43": [5.84, 3.13, 8.7], "N44": [8.96, 3.05, 2.29], "O45": [6.29, 0.71, 10.39], "O46": [0.34, 7.77, 7.07], "O47": [1.95, 0.72, 3.89], "O48": [6.03, 8.27, 9.91], "O49": [2.86, 8.91, 10.51], "O50": [10.34, 1.63, 4.09], "O51": [3.95, 7.26, 8.25], "O52": [1.28, 5.48, 6.0], "O53": [9.19, 1.22, 6.46], "O54": [0.64, 2.01, 7.7], "O55": [7.22, 1.41, 1.57], "O56": [8.78, 5.78, 3.1], "O57": [8.95, 8.87, 4.18], "O58": [8.04, 3.49, 6.53], "O59": [10.03, 2.57, 10.71], "O60": [1.28, 5.42, 1.89], "O61": [6.84, 9.31, 5.75], "O62": [6.55, 7.17, 7.9], "O63": [6.74, 9.43, 1.44], "O64": [3.84, 0.51, 9.84], "O65": [0.08, 9.72, 2.98], "O66": [2.2, 4.15, 8.12], "Si67": [9.97, 5.73, 4.25], "Si68": [1.35, 4.88, 9.32], "Si69": [1.69, 7.78, 10.83], "Si70": [1.44, 6.79, 2.74], "Si71": [4.1, 8.18, 6.9], "Si72": [7.39, 8.16, 8.93], "Si73": [6.05, 1.45, 4.75], "Si74": [6.26, 7.97, 1.94], "Si75": [8.14, 5.13, 6.73], "Si76": [8.88, 3.58, 0.58], "Si77": [2.27, 5.05, 0.65], "Si78": [10.57, 2.9, 3.01], "Si79": [2.83, 0.15, 0.1], "Si80": [5.19, 6.1, 0.76], "Si81": [2.08, 2.7, 7.38], "Si82": [3.43, 8.73, 1.81], "Si83": [6.05, 4.27, 4.82], "Si84": [6.04, 6.73, 4.68], "Si85": [7.97, 2.02, 7.12], "Si86": [0.76, 10.09, 9.39], "Si87": [3.78, 5.25, 3.12], "Si88": [1.28, 9.05, 6.69], "Si89": [0.08, 6.16, 6.92], "Si90": [3.43, 7.88, 4.6], "Si91": [3.47, 0.17, 8.29], "Si92": [7.73, 2.02, 2.98], "Si93": [10.62, 0.82, 7.11], "Si94": [6.78, 2.12, 9.77], "Si95": [1.5, 4.24, 4.89], "Si96": [6.36, 10.09, 7.05], "Si97": [6.67, 4.49, 9.46], "Si98": [7.17, 0.12, 0.64], "Si99": [3.39, 0.25, 3.37], "Si100": [0.43, 0.3, 4.22], "Si101": [3.54, 2.79, 4.89], "Si102": [10.03, 8.44, 3.06], "Si103": [8.55, 6.32, 1.54], "Si104": [0.7, 2.42, 0.31], "Si105": [5.05, 2.54, 7.3], "Si106": [9.27, 5.8, 9.52], "Si107": [8.68, 0.1, 9.11], "Si108": [9.56, 8.53, 10.86], "Si109": [7.42, 9.37, 4.25], "Te110": [5.33, 7.04, 9.05]}}, "gap_in_hse06_ev": 4.23, "gap_in_r2scan_ev": 3.28, "levels": [{"charges": "+2/+1", "above_valence_edge_in_hse06_ev": -1.09, "below_conduction_edge_in_hse06_ev": 5.32, "above_valence_edge_in_r2scan_ev": -1.6, "notes_on_hse06": ["Here it lies below the valence edge, so charge +2 is at best metastable.", "Here a carrier lies mainly on the film's atoms beyond the defect's first neighbours at charge +2 and +1, in a trap that the film has anyway or that the defect made."]}, {"charges": "+1/0", "above_valence_edge_in_hse06_ev": 0.39, "below_conduction_edge_in_hse06_ev": 3.85, "above_valence_edge_in_r2scan_ev": -0.2, "notes_on_hse06": ["Here a carrier lies mainly on the film's atoms beyond the defect's first neighbours at charge +1, in a trap that the film has anyway or that the defect made."]}, {"charges": "0/−1", "above_valence_edge_in_hse06_ev": 1.49, "below_conduction_edge_in_hse06_ev": 2.75, "above_valence_edge_in_r2scan_ev": 0.82}], "vertical_levels": [{"from_charge": "0", "to_charge": "−1", "above_valence_edge_in_hse06_ev": 2.8, "below_conduction_edge_in_hse06_ev": 1.43}, {"from_charge": "−1", "to_charge": "0", "above_valence_edge_in_hse06_ev": 0.31, "below_conduction_edge_in_hse06_ev": 3.92}], "states_in_hse06": [{"charge": "+2", "unpaired_electrons": 2, "carriers": "some trapped elsewhere in the film", "formation_energy_in_r2scan_ev": 7.8, "correction_included_in_hse06_ev": 1.5, "bonds_of_the_added_Te": "O at 1.87, O at 1.88, N at 1.95 Å", "atoms_with_most_spin": [{"atom": "N36", "spin": 0.85, "from_the_added_atom_angstrom": 7.2, "bonds": "Si at 1.72, Si at 1.72 Å"}, {"atom": "N35", "spin": 0.76, "from_the_added_atom_angstrom": 5.2, "bonds": "Si at 1.81, Si at 1.82, Si at 1.85 Å"}, {"atom": "N41", "spin": 0.1, "from_the_added_atom_angstrom": 6.7, "bonds": "Si at 1.71, Si at 1.74, Si at 1.74 Å"}], "unpaired_electrons_tried_in_either_method": [0, 2], "starts": {"HSE06": 1, "r²SCAN": 15}, "largest_force_ev_per_angstrom": 0.024, "relaxed_positions_of_atoms_that_moved_over_0.15_angstrom": {"N11": [2.64, 8.58, 5.93], "N22": [5.41, 5.49, 10.0], "N35": [9.67, 5.66, 5.87], "O48": [6.19, 7.48, 8.3], "O51": [3.64, 7.34, 8.18], "O53": [9.25, 1.42, 6.47], "O58": [7.98, 3.63, 6.63], "O62": [8.42, 7.03, 7.09], "Si67": [10.01, 5.71, 4.09], "Si71": [4.02, 8.35, 6.89], "Si72": [7.8, 7.87, 8.33], "Si75": [8.1, 5.34, 6.82], "Si97": [6.71, 4.38, 9.59], "Te110": [4.98, 6.04, 8.17]}}, {"charge": "+1", "unpaired_electrons": 1, "carriers": "some trapped elsewhere in the film", "lowest_of_the_charges_tried_at_fermi_levels": "below 0.39 eV", "formation_energy_in_r2scan_ev": 6.19, "correction_included_in_hse06_ev": 0.5, "bonds_of_the_added_Te": "O at 1.88, O at 1.88, N at 1.95 Å", "atoms_with_most_spin": [{"atom": "N36", "spin": 0.84, "from_the_added_atom_angstrom": 7.2, "bonds": "Si at 1.71, Si at 1.72 Å"}], "other_minima": [{"uncorrected_energy_over_this_in_hse06_ev": 0.25, "unpaired_electrons": 1}], "unpaired_electrons_tried_in_either_method": [1], "starts": {"HSE06": 3, "r²SCAN": 24}, "largest_force_ev_per_angstrom": 0.029, "relaxed_positions_of_atoms_that_moved_over_0.15_angstrom": {"N11": [2.62, 8.59, 5.91], "N22": [5.4, 5.47, 10.02], "N35": [9.66, 5.62, 5.89], "O48": [6.12, 7.57, 8.5], "O51": [3.61, 7.33, 8.15], "O53": [9.26, 1.47, 6.48], "O58": [7.89, 3.66, 6.63], "O62": [8.26, 7.12, 7.13], "Si71": [3.99, 8.35, 6.88], "Si72": [7.74, 7.91, 8.4], "Si75": [8.14, 5.43, 6.77], "Si85": [7.98, 2.17, 7.16], "Si97": [6.73, 4.39, 9.58], "Te110": [5.01, 6.08, 8.21]}}, {"charge": "0", "unpaired_electrons": 0, "carriers": "on or beside the defect", "lowest_of_the_charges_tried_at_fermi_levels": "above 0.39 eV and below 1.49 eV", "formation_energy_in_r2scan_ev": 6.0, "bonds_of_the_added_Te": "O at 1.88, O at 1.88, N at 1.95 Å", "other_minima": [{"uncorrected_energy_over_this_in_hse06_ev": 0.22, "unpaired_electrons": 0}], "unpaired_electrons_tried_in_either_method": [0, 2], "starts": {"HSE06": 2, "r²SCAN": 29}, "largest_force_ev_per_angstrom": 0.009, "relaxed_positions_of_atoms_that_moved_over_0.15_angstrom": {"N11": [2.61, 8.59, 5.89], "N22": [5.4, 5.47, 10.03], "N35": [9.66, 5.64, 5.9], "O48": [6.11, 7.58, 8.53], "O51": [3.61, 7.33, 8.15], "O53": [9.23, 1.44, 6.49], "O58": [7.89, 3.66, 6.64], "O62": [8.23, 7.13, 7.13], "Si71": [3.98, 8.35, 6.87], "Si72": [7.74, 7.91, 8.42], "Si75": [8.14, 5.44, 6.77], "Si97": [6.73, 4.39, 9.58], "Te110": [5.02, 6.09, 8.22]}}, {"charge": "−1", "unpaired_electrons": 1, "carriers": "on or beside the defect", "lowest_of_the_charges_tried_at_fermi_levels": "above 1.49 eV", "formation_energy_in_r2scan_ev": 6.81, "correction_included_in_hse06_ev": 0.04, "bonds_of_the_added_Te": "O at 1.96, O at 1.99, N at 2.01 Å", "atoms_with_most_spin": [{"atom": "Te110", "spin": 0.55}], "unpaired_electrons_tried_in_either_method": [1], "starts": {"HSE06": 1, "r²SCAN": 30}, "largest_force_ev_per_angstrom": 0.011, "relaxed_positions_of_atoms_that_moved_over_0.15_angstrom": {"N11": [2.63, 8.67, 5.83], "N22": [5.56, 5.4, 10.17], "N35": [9.64, 5.7, 5.94], "N40": [7.37, 3.29, 10.78], "O48": [5.94, 7.53, 8.71], "O51": [3.47, 7.46, 8.07], "O53": [9.21, 1.43, 6.47], "O58": [7.88, 3.65, 6.62], "O62": [8.05, 7.13, 7.17], "Si71": [4.0, 8.36, 6.83], "Si72": [7.54, 7.85, 8.5], "Si75": [8.1, 5.46, 6.79], "Si97": [6.78, 4.39, 9.57], "Te110": [4.71, 5.99, 8.45]}}]}